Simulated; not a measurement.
{"formula": "HfRhSb", "space_group": "F-43m", "property": "lattice thermal conductivity", "of": {"temperature_K": 300}, "method": {"name": "the phonons' Boltzmann equation with three-phonon, four-phonon and isotope scattering, and wave-like tunnelling between branches, on forces from r²SCAN", "program": "The DFT code, phono3py 4.13 and FourPhonon 1.3, with our own scripts for the force constants", "known_error": "In our test of r²SCAN near 300 K on 44 crystals that are bonded in three dimensions, it lay typically 13% above single crystals' measured values and 50% above polycrystals', and one in ten was off by a factor of 2."}, "notes": ["The conductivity is a mean over directions, for the perfect lattice as it is at 0 K, whether or not that survives to this temperature.", "The force constants were fitted to the forces in 78 randomly displaced supercells, with Born charges found by perturbation theory with r²SCAN.", "The strongest bonds set the cubic forces' share, which says little of a loosely held atom.", "The carriers' medians are weighted by the heat that each mode carries, and that of the free path needn't be the product of the other two. These medians follow whichever modes still carry the heat, so more scattering can raise them.", "Branches are counted from the lowest at each wavevector.", "The phonons' mesh has 4,913 wavevectors, and a listed mode's share of the heat is that of all its equivalent wavevectors together. The modes nearest Γ also stand for the longer waves that the mesh misses, so their shares, and those of the lowest frequencies, depend on the mesh.", "The grains' walls are taken to scatter every phonon.", "The crystal is taken as perfectly ordered, and any mixing of its elements on one kind of site, as in a solid solution, would usually lower the conductivity, and greatly if their masses differ widely.", "Wavevectors q are in the reciprocal axes of the conventional cell.", "The values leave out spin–orbit coupling.", "The remaining notes are on the crystal's structure and ground state.", "The gap in r²SCAN is typically 20 to 30% too narrow, by our tests."], "caution": "The crystal's structure or ground state is in some doubt; see the notes after the results.", "structure": {"cell": {"a": 6.265}, "sites": [["Hf", "4a", 0, 0, 0], ["Rh", "4c", 0.25, 0.25, 0.25], ["Sb", "4b", 0.5, 0.5, 0.5]], "relaxed_in": "r²SCAN", "starting_structure": "a calculated one from the Open Quantum Materials Database"}, "values": {"conductivity_W_per_m_K": 19, "isotopically_pure_conductivity_W_per_m_K": 19, "conductivity_in_100_nm_grains_W_per_m_K": 11, "frequency_below_which_heat_is_carried_in_100_nm_grains_cm-1": {"50%": 95, "90%": 154}, "percent_of_heat_by_the_lowest_three_branches_in_100_nm_grains": 73, "lattice_thermal_diffusivity_mm2_per_s": 9.7, "isochoric_heat_capacity_MJ_per_m3_K": 1.93, "heat_carriers": {"median_free_path_nm": 47, "median_speed_km_per_s": 2.4, "median_lifetime_ps": 20, "percent_of_heat_capacity_that_carries_half_the_heat": 3.6}, "frequency_below_which_heat_is_carried_cm-1": {"50%": 78, "90%": 148}, "percent_of_heat_by_frequency_cm-1": {"0 to 20": 6, "20 to 40": 19, "40 to 60": 13, "60 to 80": 14, "80 to 100": 15, "100 to 120": 9, "120 to 140": 10, "140 to 160": 10, "160 to 180": 4, "over 180": 2}, "percent_of_heat_by_branch": {"1": 24, "2": 23, "3": 34, "4": 7, "5": 5, "6": 4, "7 to 9": 1}, "modes_that_carry_the_most_heat": [{"branch": 3, "at": "q = (1/17, 1/17, 1/17)", "equivalent_wavevectors": 8, "frequency_cm-1": 26, "speed_km_per_s": 4.8, "lifetime_ps": 190, "percent_of_heat": 4.6}, {"branch": 3, "at": "q = (2/17, 0, 0)", "equivalent_wavevectors": 6, "frequency_cm-1": 29, "speed_km_per_s": 4.6, "lifetime_ps": 190, "percent_of_heat": 3.1}, {"branch": 3, "at": "q = (3/17, 1/17, 1/17)", "equivalent_wavevectors": 24, "frequency_cm-1": 49, "speed_km_per_s": 4.6, "lifetime_ps": 40, "percent_of_heat": 1.9}, {"branch": 1, "at": "q = (1/17, 1/17, 1/17)", "equivalent_wavevectors": 8, "frequency_cm-1": 13, "speed_km_per_s": 2.5, "lifetime_ps": 270, "percent_of_heat": 1.7}, {"branch": 2, "at": "q = (1/17, 1/17, 1/17)", "equivalent_wavevectors": 8, "frequency_cm-1": 13, "speed_km_per_s": 2.5, "lifetime_ps": 270, "percent_of_heat": 1.7}, {"branch": 1, "at": "q = (3/17, 1/17, 1/17)", "equivalent_wavevectors": 24, "frequency_cm-1": 26, "speed_km_per_s": 2.5, "lifetime_ps": 120, "percent_of_heat": 1.7}, {"branch": 1, "at": "q = (2/17, 2/17, 0)", "equivalent_wavevectors": 12, "frequency_cm-1": 21, "speed_km_per_s": 2.4, "lifetime_ps": 240, "percent_of_heat": 1.7}, {"branch": 3, "at": "q = (2/17, 2/17, 0)", "equivalent_wavevectors": 12, "frequency_cm-1": 42, "speed_km_per_s": 4.6, "lifetime_ps": 59, "percent_of_heat": 1.6}], "heat_capacity_weighted_anharmonic_linewidth_percent_of_frequency": 0.45, "cubic_forces_at_classical_thermal_displacements_percent_of_harmonic": 13, "four_phonon_percent_of_heat_carrying_phonons_scattering": 4, "tunnelling_percent_of_conductivity": 0}, "ground_state": {"method": "r²SCAN", "program": "dft", "energy_above_hull_meV_per_atom": 0, "magnetic_order": "none"}, "notes_on_the_results": {"notes": ["The conductivity would be 5% higher without four-phonon scattering, and 2% lower in the relaxation-time approximation.", "Our own correction for the longest sound waves, which phono3py's mesh samples poorly, gives 7% of the conductivity.", "By the fitted force constants, the lowest optical mode at Γ is 161 cm⁻¹, with 51% of its kinetic energy on Hf and 45% on Sb; and the lowest mode of the waves that double the cell, at L, is 92 cm⁻¹, moving the atoms mostly across the wavevector, with 47% of its kinetic energy on Hf, 33% on Rh and 21% on Sb. A mode can be low because its atoms are heavy, so these shares needn't show which atom is held most loosely.", "A separate calculation of its harmonic spectrum, by frozen waves, found no imaginary mode at its own wavevectors.", "The remaining notes are on the crystal's structure and ground state.", "Learned potentials relaxed some other structures of this formula and put them higher, and DFT didn't calculate them, so one may still be lower."]}, "run_times": {"this_property": ["Drawing of randomly displaced supercells: 1 s on 4 vCPUs (AMD EPYC).", "r²SCAN single point, 74 runs: from 20 s (18 atoms, 18 k-points) to 59 s (24 atoms, 24 k-points) on 4 vCPUs (AMD EPYC), summing to 44 min.", "r²SCAN single point, 8 runs (30 atoms): from 14 s (16 k-points) to 28 s (36 k-points) on 16 vCPUs (AMD EPYC), summing to 2.5 min.", "r²SCAN DFPT permittivity and Born charges with their ground state (3 atoms, 6×6×6 k-mesh, further k-points of its own for the field's response): 14 s on 4 vCPUs (AMD EPYC).", "phono3py and FourPhonon, phonon Boltzmann transport with three-phonon scattering and randomly sampled four-phonon processes, after a fit of force constants to given forces (3 atoms, 4,913 three-phonon q-points): 84 s on 16 vCPUs (AMD EPYC).", "Together these used 4.0 vCPU-hours."]}}